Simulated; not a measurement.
{"formula": "C9H14Br4", "space_group": "P-1", "property": "orbital make-up of the electronic states", "method": {"name": "r²SCAN+rVV10, with Löwdin's projections of the states", "program": "our DFT code", "known_error": "In our tests on 61 crystals, our DFT code and VASP agreed within 0.05 eV on a centre and 1 point on a share nine times in ten, but another choice of orbitals often changes a share by 10 to 60% of itself, and typically moves a centre by 0.1 eV, or by 0.3 for an early metal's d and 0.7 for a metal's p."}, "notes": ["Our DFT code projects the states on free atoms' orbitals, made orthogonal by Löwdin's method, and our own script averages over energy, so counts and shares are approximate.", "A shell's centre is the mean energy of the middle 80% of its filled states, over all its element's atoms, and its marks are the means around their 10% and 90% points. Its count includes its share of the bonds, so a formally empty shell has one too.", "Energies are from the valence-band top, and states are counted down to −12 eV, or −17 for C 2p and Br 4p. A shell may have gaps between its marks, so its centre is a mean and needn't be a level. Weight in a distant band can pull a mark far out, and the centre too.", "The shares of the highest filled and the lowest empty state are means over any states that are degenerate with them. Those within 0.3 eV can differ, since a flatter band nearby can outweigh that state.", "The rest of the states lies in shells that aren't named, such as most elements' outer s, or in no orbital, as between the atoms.", "These states are calculated without spin–orbit coupling, which would split Br 4p.", "The remaining notes are on the crystal's structure and ground state.", "In a crystal of molecules, the gap in r²SCAN+rVV10 was typically 35 to 45% narrower than by G₀W₀ in our tests."], "structure": {"cell": {"a": 7.259, "b": 9.118, "c": 9.326, "alpha": 100.82, "beta": 91.84, "gamma": 99.24}, "sites": [["C", "2i", 0.0166, 0.2676, 0.253], ["C", "2i", 0.0511, 0.8337, 0.6413], ["C", "2i", 0.082, 0.7807, 0.9], ["C", "2i", 0.2476, 0.8315, 0.5927], ["C", "2i", 0.2876, 0.7597, 0.9147], ["C", "2i", 0.307, 0.6756, 0.5557], ["C", "2i", 0.3286, 0.612, 0.8197], ["C", "2i", 0.3488, 0.7695, 0.0751], ["C", "2i", 0.4198, 0.6318, 0.6775], ["H", "2i", 0.006, 0.3848, 0.3009], ["H", "2i", 0.002, 0.7139, 0.9704], ["H", "2i", 0.0318, 0.9502, 0.6811], ["H", "2i", 0.0719, 0.8991, 0.9422], ["H", "2i", 0.1651, 0.2655, 0.2395], ["H", "2i", 0.185, 0.5875, 0.5169], ["H", "2i", 0.2007, 0.5275, 0.7984], ["H", "2i", 0.2634, 0.8888, 0.5], ["H", "2i", 0.3422, 0.9053, 0.6803], ["H", "2i", 0.3776, 0.8564, 0.8848], ["H", "2i", 0.3955, 0.6753, 0.4631], ["H", "2i", 0.4249, 0.5634, 0.882], ["H", "2i", 0.466, 0.5249, 0.6326], ["H", "2i", 0.4525, 0.2836, 0.2948], ["Br", "2i", 0.1311, 0.2279, 0.5356], ["Br", "2i", 0.2296, 0.5928, 0.1496], ["Br", "2i", 0.2881, 0.9504, 0.2025], ["Br", "2i", 0.3774, 0.2175, 0.901]], "relaxed_in": "r²SCAN+rVV10", "starting_structure": "a measured one from the Crystallography Open Database"}, "values": {"filled_shells": {"C 2p": {"electrons_per_atom": 3.2, "centre_eV": null, "lower_mark_eV": null, "upper_mark_eV": -1.2}, "H 1s": {"electrons_per_atom": 0.7, "centre_eV": -4.16, "lower_mark_eV": -9.5, "upper_mark_eV": -1.1}, "Br 4p": {"electrons_per_atom": 5.1, "centre_eV": -1.38, "lower_mark_eV": -4.9, "upper_mark_eV": -0.1}}, "shares_within_0.3_eV_of_the_valence_band_top_percent": {"Br 4p": 88, "C 2p": 8, "H 1s": 3, "the rest": 1}, "shares_within_0.3_eV_of_the_conduction_band_bottom_percent": {"Br 4p": 48, "C 2p": 16, "H 1s": 1, "the rest": 35}, "shares_of_the_highest_filled_state_percent": {"Br 4p": 87, "C 2p": 9, "H 1s": 3, "the rest": 1}, "shares_of_the_lowest_empty_state_percent": {"Br 4p": 47, "C 2p": 16, "H 1s": 3, "the rest": 34}}, "ground_state": {"method": "r²SCAN+rVV10", "program": "our DFT code", "energy_above_hull_meV_per_atom": 92, "magnetic_order": "none"}, "notes_on_the_results": {"notes": ["Part of C 2p lies far down, among the s bands, which pull its lower mark down to −10.3 eV, and can pull its centre too, which comes out at −4.24 eV, so neither is given as a value."]}, "run_times": {"this_property": ["Our DFT code, r²SCAN+rVV10 single point with density of states (54 atoms, 36 k-points, 336-point k-mesh for the density of states): 1.7 min on 16 vCPUs (AMD EPYC)."]}}